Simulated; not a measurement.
{"formula": "Sr2CrZrO6", "space_group": "I4/m", "property": "refractive index and optical absorption", "method": {"name": "r²SCAN+U by independent particles, moved to HSE06's gap, without excitons, local fields, phonons or spin–orbit coupling", "program": "dft", "known_error": "We have no test on magnets, and in our tests on 54 other crystals with direct gaps over 1.2 eV, it missed the refractive index measured below the gap by 3% on average."}, "notes": ["HSE06 can hold up moments and open a false gap in a compound that is really a metal, as many with one d electron or a mixed valence are.", "The onsets share the error of HSE06's gap. In our tests on 44 magnetic insulators of 3d metals, HSE06 missed the measured gap, mostly an edge of absorption, by 0.7 eV on average, and was usually too wide.", "The remaining notes are on the crystal's structure and ground state.", "r²SCAN+U can choose the wrong magnetic order, or give one to a crystal that really has none.", "With a U, an order of the d orbitals can distort a crystal far more than it really does."], "caution": "Some of these results are doubtful; see the notes after them.", "values": {"refractive_index_at_long_wavelengths": 2.17, "electronic_permittivity": 4.7, "refractive_index_at_589_nm": 2.27, "refractive_index_at_589_nm_by_polarisation": {"across c": 2.35, "along c": 2.12}, "birefringence_at_long_wavelengths": 0.142, "birefringence_at_589_nm": 0.221, "abbe_number": null, "onset_of_direct_absorption_at_1_per_μm_eV": 2.77, "onset_above_band_gap_eV": 0.81, "onset_of_direct_absorption_at_10_per_μm_eV": 3.41, "direct_absorption_at_589_nm_per_μm": 0.012, "efficiency_of_an_ideal_solar_cell_0.5_μm_thick_by_direct_absorption_percent": 5.8}, "structure": {"cell": {"a": 5.556, "c": 8.095}, "sites": [["Sr", "4d", 0, 0.5, 0.25], ["Cr", "2a", 0, 0, 0], ["Zr", "2b", 0, 0, 0.5], ["O", "4e", 0, 0, 0.2442], ["O", "8h", 0.201, 0.2748, 0]], "relaxed_in": "r²SCAN+U (U = 1 eV on Cr)", "starting_structure": "a calculated one from the Materials Project"}, "ground_state": {"method": "r²SCAN+U", "program": "dft", "energy_above_hull_meV_per_atom": 25, "magnetic_order": "antiferromagnetic"}, "notes_on_the_results": {"notes": ["Every transition is moved up by 1.50 eV, which makes the least direct gap 1.96 eV, as in HSE06. That is also its band gap.", "The transition across r²SCAN+U's least direct gap is forbidden or nearly so: its Kane energy 2|p|²/m is under 0.01 eV. The first transition at that point whose mean Kane energy is 1 eV or more lies 0.93 eV higher.", "Direct absorption that is under 1 per μm, but can still matter in a thick piece, begins at the least direct gap of 1.96 eV.", "Some polarisation reaches 1 per μm at 2.75 eV, and at 5.04 eV all of them do, a spread of 2.29 eV. By axis, it is first reached at 2.75 eV across c and 5.04 eV along c.", "Up to 9 eV, the mean ε₂, smoothed, has peaks of 2.4 at 3.8 eV, 3.6 at 5.3 eV, 4.9 at 6.4 eV and 6.7 at 7.9 eV.", "Light of 589 nm lies above the direct gap, so the index there is the real part of a complex one, which we haven't tested and which can change fast with the wavelength. The mean index rises by 0.1197 from 656 to 486 nm, for an Abbe number of 10.6, which doesn't count, since the crystal absorbs at or near those wavelengths.", "Sunlight (AM1.5G) offers 15.7 mA/cm² above the band gap of 1.95 eV, of which a film 500 nm thick on a mirror, with no reflection at its front, absorbs 3.9. With only the radiative loss of a perfect absorber with that gap, a film's efficiency would be 5.8%. That is as uncertain as the absorption near the edge.", "The shift exceeds the gap that it corrects, so the strength of the absorption near the edge is uncertain. Where that absorption is strong, the index is uncertain too, even at long wavelengths. In a magnet one shift for all transitions is crude, and those within an ion's own shell, which colour many such crystals, are missing.", "The remaining notes are on the crystal's structure and ground state.", "The crystal's relaxation began in space group I4/mmm with 10 atoms in the primitive cell, and didn't keep that symmetry.", "Against the structure on which the magnetic orders were first compared, the lowest one's relaxation strains the crystal by up to 1.6% and shifts atoms by up to 0.21 Å.", "In our tests on oxides of tetravalent or pentavalent Cr, so narrow a gap in r²SCAN with a U was typically a quarter of HSE06's. So it may be several times too narrow, though the only one that we could set against measurement was too wide."]}, "run_times": {"this_property": ["HSE06 single point with band energies (20 atoms, 36 k-points, bands at 7 k-points, spin-polarised): 71 s on 16 vCPUs (AMD EPYC).", "r²SCAN+U single point with independent-particle optics, 2 runs (20 atoms, 420 k-points, spin-polarised): 3.1 min (1 k-point for the optics, 64 empty bands) and 76 min (96 empty bands) on 16 vCPUs (AMD EPYC).", "Together these used 22 vCPU-hours."]}}